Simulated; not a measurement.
{"formula": "Li3ScTi2S6", "space_group": "P-1", "property": "band gap", "method": {"name": "HSE06, without phonons or spin–orbit coupling", "program": "dft", "known_error": "In our tests on 44 magnetic insulators of 3d metals, HSE06 missed the measured gap, mostly an edge of absorption, by 0.7 eV on average, and was usually too wide."}, "notes": ["Whether the gap is direct is judged in the zone of the magnetic cell, which is twice as large as the crystal's primitive cell and folds its bands.", "HSE06 can hold up moments and open a false gap in a compound that is really a metal, as many with one d electron or a mixed valence are.", "The remaining notes are on the crystal's structure and ground state.", "r²SCAN can choose the wrong magnetic order, or give one to a crystal that really has none."], "caution": "The crystal's structure or ground state is in some doubt; see the notes after the results.", "values": {"band_gap_eV": 1.35, "gap_type": "direct", "least_direct_gap_eV": 1.35, "sizes_of_the_largest_moments_within_atomic_spheres_μB": {"Ti": 0.79}}, "structure": {"cell": {"a": 6.205, "b": 7.346, "c": 9.584, "alpha": 76.85, "beta": 77.69, "gamma": 73.85}, "sites": [["Li", "2i", 0.2395, 0.4172, 0.0852], ["Li", "2i", 0.2428, 0.7501, 0.7503], ["Li", "2i", 0.2494, 0.0868, 0.4161], ["Sc", "2i", 0.238, 0.2485, 0.7496], ["Ti", "2i", 0.2621, 0.5909, 0.412], ["Ti", "2i", 0.262, 0.913, 0.09], ["S", "2i", 0.0003, 0.4249, 0.3435], ["S", "2i", 0.0007, 0.7657, 0.0014], ["S", "2i", 0.0126, 0.9121, 0.3309], ["S", "2i", 0.4949, 0.5909, 0.1701], ["S", "2i", 0.4991, 0.2605, 0.5004], ["S", "2i", 0.499, 0.9203, 0.8404]], "relaxed_in": "r²SCAN", "starting_structure": "a calculated one from the Alexandria database"}, "ground_state": {"method": "r²SCAN", "program": "dft", "energy_above_hull_meV_per_atom": 21, "band_gap_eV": 0.16, "magnetic_order": "antiferromagnetic", "kind_of_order_is_decided_in_this_method": false}, "notes_on_the_results": {"notes": ["HSE06 was started in more than one way, since it can stay in whichever state of an open shell it begins with.", "The run that is given began from a filling of the orbitals that a search in PBEsol+U had found, with a U on the d or f orbitals in its semilocal first stage alone.", "It ends 1.8 meV per atom below the state that HSE06 reaches from r²SCAN's moments alone, on the same structure, though in another build of the DFT code.", "The remaining notes are on the crystal's structure and ground state.", "The crystal's relaxation began in space group C2/m with 12 atoms in the primitive cell, and didn't keep that symmetry.", "The magnetic order is undecided, since the lowest states are too close to rank with confidence.", "The pattern of the opposed spins is in doubt, since the order that was lowest in rougher runs seems to lack a change of structure by which the ground state gained.", "Against the structure on which the magnetic orders were first compared, the lowest one's relaxation shifts atoms by up to 0.14 Å.", "Calculated moments can open a gap as narrow as this crystal's in one that is really a metal, as r²SCAN's do in TaSe₂, though a real gap may also be wider."]}, "run_times": {"this_property": ["HSE06 single point with band energies (48 atoms, 12 k-points, bands at 8 k-points, spin-polarised): 97 s on 32 vCPUs (AMD EPYC).", "PBEsol+U single point (48 atoms, 4 k-points, spin-polarised): 1.7 min on 4 vCPUs (Intel Xeon).", "PBEsol+U single point (48 atoms, 4 k-points, spin-polarised): 26 s on 16 vCPUs (Intel Xeon).", "PBEsol+U search for the lowest filling of the orbitals (48 atoms, 4 k-points, spin-polarised, light settings): 22 min on 4 vCPUs (Intel Xeon).", "HSE06 single point with band energies, 2 runs (48 atoms, 12 k-points, spin-polarised): 19 min (bands at 7 k-points) and 31 min (bands at 8 k-points) on 32 vCPUs (Intel Xeon).", "Together these used 29 vCPU-hours."]}}